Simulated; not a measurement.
{"formula": "GaVO4", "space_group": "I-4", "property": "Seebeck coefficient against doping and temperature", "of": {"carriers": "electrons"}, "method": {"name": "Boltzmann equation at a constant relaxation time, on r²SCAN's bands with spin–orbit coupling", "program": "The DFT code and BoltzTraP2 26.3.1", "known_error": "In our only tests with gaps over 1 eV in r²SCAN, on three oxides and TiCoSb, whose gaps reach 2.2 eV, it fell short of all 14 measured coefficients, typically by a third."}, "notes": ["BoltzTraP2 interpolated the bands from 89 k-points that symmetry leaves distinct, and misses further points near the edges by about 1 meV.", "Each mass is that of one parabolic band with as many electrons and the same conductivity or Seebeck coefficient.", "The values without an axis are for grains of all orientations side by side.", "While one sign of carrier conducts, the coefficient depends on how the relaxation time changes with energy, and not on its length. The second set of values has scattering in proportion to the density of states, which in doped crystals missed measurements by more, nearly always falling short, and sometimes had the wrong sign.", "The highest power factor is sought among the dopings of 10¹⁷ to 10²¹ per cm³ that give the coefficient the carriers' own sign, and leave the Fermi level within 0.5 eV of the gap.", "Doping only moves the Fermi level in the static crystal's bands, which is crude at 10²¹ per cm³. Phonon drag and polarons are left out, and whether the crystal can be so doped or so heated isn't calculated.", "The remaining notes are on the crystal's structure and ground state.", "In our tests on thirteen oxides of pentavalent V, the gap in r²SCAN was from 13% narrower than the measured one to 30% wider, and more often wider."], "structure": {"cell": {"a": 5.391, "c": 8.034}, "sites": [["Ga", "2a", 0, 0, 0], ["V", "2c", 0, 0.5, 0.25], ["O", "8g", 0.0981, 0.2597, 0.1292]], "relaxed_in": "r²SCAN", "starting_structure": "a calculated one, made by putting other elements into a structure from the Materials Project or the Crystallography Open Database and relaxing it with the learned potential PET-OMat"}, "values": {"net_doping_per_cm3": [1e+18, 1e+19, 1e+20, 1e+21], "seebeck_coefficient_microvolt_per_K": {"300 K": [-589, -392, -202, -64], "600 K": [-683, -485, -290, -119], "900 K": [-739, -541, -344, -159]}, "seebeck_coefficient_with_scattering_by_density_of_states_microvolt_per_K": {"300 K": [-531, -334, -150, -20], "600 K": [-619, -421, -227, -54], "900 K": [-673, -475, -278, -91]}, "seebeck_coefficient_by_axis_microvolt_per_K": {"a": {"300 K": [-592, -395, -206, -68], "600 K": [-689, -491, -296, -125], "900 K": [-745, -547, -350, -165]}, "c": {"300 K": [-584, -387, -197, -58], "600 K": [-674, -476, -281, -109], "900 K": [-728, -530, -333, -148]}}, "conductivity_over_relaxation_time_1e18_per_ohm_m_s": {"300 K": [0.012, 0.12, 1.2, 9.4], "600 K": [0.01, 0.1, 0.98, 7.9], "900 K": [0.0075, 0.075, 0.73, 6.1]}, "conductivity_over_relaxation_time_by_axis_1e18_per_ohm_m_s": {"a": {"300 K": [0.011, 0.11, 1.1, 9.0], "600 K": [0.0094, 0.094, 0.92, 7.7], "900 K": [0.0072, 0.072, 0.71, 6.1]}, "c": {"300 K": [0.015, 0.14, 1.4, 10], "600 K": [0.011, 0.11, 1.1, 8.3], "900 K": [0.008, 0.08, 0.78, 6.3]}}, "fermi_level_above_the_conduction_band_bottom_eV": {"300 K": [-0.11, -0.05, 0.02, 0.15], "600 K": [-0.29, -0.17, -0.04, 0.12], "900 K": [-0.5, -0.32, -0.13, 0.07]}, "conductivity_mass_in_electron_masses": {"300 K": [2.3, 2.3, 2.4, 3.0], "600 K": [2.8, 2.8, 2.9, 3.6], "900 K": [3.8, 3.8, 3.8, 4.6]}, "seebeck_mass_in_electron_masses": {"300 K": [2.1, 2.1, 2.1, 2.2], "600 K": [2.2, 2.2, 2.2, 2.2], "900 K": [2.2, 2.2, 2.2, 2.2]}, "highest_power_factor_over_relaxation_time_1e10_W_per_m_K2_s": {"300 K": 5.4, "600 K": 12, "900 K": 16}, "doping_at_that_power_factor_per_cm3": {"300 K": 2e+20, "600 K": 5e+20, "900 K": 8e+20}, "seebeck_coefficient_at_that_power_factor_microvolt_per_K": {"300 K": -139, "600 K": -160, "900 K": -176}, "gap_of_these_bands_eV": 3.78}, "ground_state": {"method": "r²SCAN", "program": "dft", "energy_above_hull_meV_per_atom": 37, "magnetic_order": "none"}, "notes_on_the_results": {"notes": ["The bands have a gap of 3.78 eV, against a gap of 3.78 eV without spin–orbit coupling.", "Within 0.3 eV of their bottom, the conduction bands have minima at the zone-boundary point k = (0, 0, 1) (one valley). Here k is in the reciprocal axes of the conventional cell. Valleys with a barrier of under 15 meV between them count as one.", "The remaining notes are on the crystal's structure and ground state.", "The crystal lies 37 meV per atom above another structure of this formula, one built by analogy with a form of InVO₄, in space group Cmcm."]}, "run_times": {"this_property": ["r²SCAN+SOC single point with band energies, 2 runs (6 atoms, 75 k-points): 6 s (bands at 48 k-points) and 10 s (bands at 81 k-points) on 16 vCPUs (AMD EPYC).", "BoltzTraP2, band interpolation and Boltzmann transport (6 atoms, 16 bands, 89 irreducible k-points): 12 s on 4 vCPUs (AMD EPYC).", "BoltzTraP2, band interpolation and search for valleys (6 atoms, 16 bands, 89 irreducible k-points): 3 s on 4 vCPUs (AMD EPYC).", "Together these used 5.3 vCPU-minutes."]}}